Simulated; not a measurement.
{"title": "O in place of P, by its depth in InP(001)-2×4 with mixed dimers", "sort": "surface segregation", "process": "epitaxy on InP from the vapour, or its doping, pretreatment or contamination", "equation": "O (deep) + P (shallow) → O (shallow) + P (deep)", "surface": "InP(001)-2×4 with mixed dimers: one In–P dimer on a whole layer of paired In atoms. It is clean.", "series": [{"series": "surface segregation, as the dopant changes (its sublattice: anion sites; crystal: InP; face: (001)-2×4 with mixed dimers; cover: none)", "what_changes": "the dopant", "here": "O"}, {"series": "surface segregation, as the face changes (dopant: O; its sublattice: anion sites; crystal: InP; cover: none)", "what_changes": "the face", "here": "(001)-2×4 with mixed dimers"}], "method": {"slab": "The slab has 11 atomic layers, and was built at the bulk's r²SCAN+rVV10 lattice constants. Its lowest two layers are held, as is the underside's ending of H on three dangling bonds in four. The top's reconstruction and cover were chosen, and weren't tested against others. The dopant was relaxed from the lattice's sites, and from those with four neighbours in the lattice also with one bond stretched. No other form, such as an interstitial, was searched for. For this record DFT relaxed all but the 56 held atoms of the slab's 188 (In₈₂P₈₁H₂₄O), in a periodic cell of 16.65 by 16.65 Å at 90° (2.77 nm²) that is 27.5 Å high.", "dft": "Plane-wave PAW DFT in our DFT code, with a cutoff of 540 eV (around which the plane waves fade out), the single k-point (0.25, 0.25), Gaussian smearing of 0.02 eV and a dipole correction. Structures were converged on r²SCAN+rVV10's own forces, to 0.03 eV/Å unless a doubt says otherwise, by our optimiser, in which a learned potential only chooses the next point. Each energy is then a single point with a search for lower electronic states, magnetic ones included. The values in HSE06-D3(BJ), rev-vdW-DF2 and RPBE are such single points on r²SCAN+rVV10's structures, and not those methods' own minima or saddles. RPBE has no dispersion term, so can put a state that dispersion binds, as it does a large adsorbed molecule, far too high. The values on a finer k-mesh are single points on the same structures.", "search": "Each slab was relaxed by DFT from the built lattice, with no search for rebuilt forms, so a lower form may exist.", "warnings": "The optimiser's points go through the program's interface for dynamics, which can warn of a trajectory's energy whenever the search jumps to an unrelated structure. A real change of electronic state at a given structure shows against its single point, and is then listed as a doubt."}, "known_errors": ["This sort of step missed our check against measurements. Against 6 measured segregation enthalpies on Si(001) and Ge(001), r²SCAN+rVV10 was off by 0.29 eV on average (53% of their mean size), and too low in 4. On the same structures the error was 0.30 eV (53%) in HSE06-D3(BJ), 0.26 eV (47%) in rev-vdW-DF2, 0.28 eV (51%) in RPBE. Of 9 differences over 0.3 eV between those cases, r²SCAN+rVV10 had the right sign in 8, and was off by 0.39 eV (72%) on average. The references are all one laboratory's, from growth that may not have reached equilibrium, and no compound was checked.", "On our structures, mostly of non-metals, VASP's single points repeated 133 of r²SCAN+rVV10's barriers to 0.008 eV on average (1% of their mean size), and 159 reaction energies to 0.012 eV (1%). A finer k-mesh moved such values by under 0.01 eV on average (under 1%), and by 0.17 eV at most.", "Segregation energies can depend more on the k-mesh than that average, where the dopant gives a carrier. A dopant can also give its carrier to the surface's own states, and its energy then needn't have levelled off by the deep reference's layer.", "Energies are electronic ones, extrapolated to no smearing, with no zero-point, thermal or entropy terms and no spin–orbit coupling. They hold for this slab and coverage, and the slab's size wasn't varied for this case."], "doubts": ["Some of these results are doubtful; see the notes after them."], "values": [{"quantity": "segregation energy to the top atomic layer", "definition": "The neutral slab's energy with the O atom there, less that with it in the seventh atomic layer, so it's negative where the shallower site is favoured. There is one O atom to 277 Å² of the face, so neither state is the dilute bulk's. Where a layer has several such sites, the lowest counts.", "eV": {"r²SCAN+rVV10": -0.55, "HSE06-D3(BJ)": -0.7, "rev-vdW-DF2": -0.44, "RPBE": -0.43, "r²SCAN+rVV10 on a finer k-mesh": -0.55}, "agreement": "The slab's 3 methods with dispersion agree on the sign, and span 0.26 eV, or 47% of r²SCAN+rVV10's value. RPBE, without dispersion, has the same sign as r²SCAN+rVV10."}, {"quantity": "segregation energy to the third atomic layer", "definition": "As for the value before, at this site.", "eV": {"r²SCAN+rVV10": -0.72, "HSE06-D3(BJ)": -0.77, "rev-vdW-DF2": -0.54, "RPBE": -0.61, "r²SCAN+rVV10 on a finer k-mesh": -0.71}, "agreement": "The slab's 3 methods with dispersion agree on the sign, and span 0.23 eV, or 32% of r²SCAN+rVV10's value. RPBE, without dispersion, has the same sign as r²SCAN+rVV10."}, {"quantity": "segregation energy to the fifth atomic layer", "definition": "As for the value before, at this site.", "eV": {"r²SCAN+rVV10": -0.24, "HSE06-D3(BJ)": -0.24, "rev-vdW-DF2": -0.23, "RPBE": -0.21, "r²SCAN+rVV10 on a finer k-mesh": -0.25}, "agreement": "The slab's 3 methods with dispersion agree on the sign, and span 0.01 eV, or 4% of r²SCAN+rVV10's value. RPBE, without dispersion, has the same sign as r²SCAN+rVV10."}], "states": {"about": "All of these are r²SCAN+rVV10's, unless a key names another method. An atom's number is its place in the cell, and a bonded neighbour is any atom within about 1.3 times the sum of the covalent radii, which at a saddle can be a mere contact. Atoms' moments are Hirshfeld's. A slab's gap and edges are those of the whole thin slab at its k-points, surface states and underside included, so they aren't the material's own. Those points omit Γ, so they can overstate even the slab's gap, and serve only to compare states. The dipole is the whole cell's, and is positive where its positive end is on top.", "each": [{"state": "O in the top atomic layer", "formula": "In₈₂P₈₁H₂₄O", "forms_relaxed_by_dft": 1, "bonded_neighbours_Å": {"O3": "In15 2.12, In2 2.15, In14 2.21"}, "bader_charges_e": {"O3": -1.25}, "moments_muB": {"cell": 1.0, "In14": 0.36, "In13": 0.11}, "gap_eV": {"r²SCAN+rVV10": 0.54, "HSE06-D3(BJ)": 0.75}, "band_edges_from_the_vacuum_eV": {"r²SCAN+rVV10": {"highest_filled": -3.94, "lowest_empty": -3.4}, "HSE06-D3(BJ)": {"highest_filled": -3.91, "lowest_empty": -3.16}}, "dipole_e_Å": 0.42, "positions_Å": "In2 8.42 7.52 21.16; O3 8.58 9.64 20.85; In14 6.56 10.30 20.24; In15 10.35 10.24 19.85"}, {"state": "O in the third atomic layer", "formula": "In₈₂P₈₁H₂₄O", "forms_relaxed_by_dft": 8, "bonded_neighbours_Å": {"O30": "In47 2.19, In46 2.21, In10 2.39, In14 2.42"}, "bader_charges_e": {"O30": -1.27}, "moments_muB": {"cell": 1.0, "In13": 0.4, "In14": 0.14}, "gap_eV": {"r²SCAN+rVV10": 0.54, "HSE06-D3(BJ)": 0.75}, "band_edges_from_the_vacuum_eV": {"r²SCAN+rVV10": {"highest_filled": -4.07, "lowest_empty": -3.53}, "HSE06-D3(BJ)": {"highest_filled": -4.05, "lowest_empty": -3.3}}, "dipole_e_Å": 0.18, "positions_Å": "In10 6.11 6.56 19.88; In14 6.23 10.14 19.87; O30 6.30 8.31 18.27; In46 4.36 8.38 17.21; In47 8.19 8.31 17.17"}, {"state": "O in the fifth atomic layer", "formula": "In₈₂P₈₁H₂₄O", "forms_relaxed_by_dft": 6, "bonded_neighbours_Å": {"O59": "In75 2.27, In74 2.27, In47 2.30, In43 2.30"}, "bader_charges_e": {"O59": -1.27}, "moments_muB": {"cell": 1.0}, "gap_eV": {"r²SCAN+rVV10": 0.14, "HSE06-D3(BJ)": 0.31}, "band_edges_from_the_vacuum_eV": {"r²SCAN+rVV10": {"highest_filled": -3.82, "lowest_empty": -3.68}, "HSE06-D3(BJ)": {"highest_filled": -3.74, "lowest_empty": -3.43}}, "dipole_e_Å": 0.21, "positions_Å": "In43 8.39 4.42 17.02; In47 8.39 8.10 16.93; O59 8.39 6.23 15.59; In74 6.48 6.22 14.37; In75 10.30 6.25 14.37"}, {"state": "O in the seventh atomic layer", "formula": "In₈₂P₈₁H₂₄O", "forms_relaxed_by_dft": 4, "bonded_neighbours_Å": {"O94": "In110 2.28, In74 2.29, In78 2.29, In111 2.29"}, "bader_charges_e": {"O94": -1.27}, "moments_muB": {"cell": 1.0}, "gap_eV": {"r²SCAN+rVV10": 0.2, "HSE06-D3(BJ)": 0.43}, "band_edges_from_the_vacuum_eV": {"r²SCAN+rVV10": {"highest_filled": -3.83, "lowest_empty": -3.64}, "HSE06-D3(BJ)": {"highest_filled": -3.8, "lowest_empty": -3.37}}, "dipole_e_Å": 0.26, "positions_Å": "In74 6.28 6.44 14.05; In78 6.32 10.21 14.07; O94 6.32 8.33 12.76; In110 4.42 8.32 11.50; In111 8.19 8.33 11.42"}]}, "notes_on_the_results": {"doubts": ["As DFT relaxed the state “O in the top atomic layer”, O3–In14 and O3–In15 formed."]}, "run_times": ["r²SCAN+rVV10 relaxation in our DFT code, with the learned potential PET-MAD choosing the steps, 19 runs (188 atoms): 1,400 to 8,328 s each on 32 vCPUs (AMD EPYC, Intel Xeon).", "r²SCAN+rVV10 single point in our DFT code, with a search for lower electronic states, 23 runs (188 atoms): 203 to 1,425 s each on 32 vCPUs (AMD EPYC, Intel Xeon).", "rev-vdW-DF2 single point in our DFT code, with a search for lower electronic states, 4 runs (188 atoms): 234 to 424 s each on 32 vCPUs (AMD EPYC).", "RPBE single point in our DFT code, with a search for lower electronic states, 4 runs (188 atoms): 160 to 810 s each on 32 vCPUs (AMD EPYC, Intel Xeon).", "HSE06-D3(BJ) single point in our DFT code, with a search for lower electronic states, 4 runs (188 atoms): 49 to 52 s each on one H100.", "a run of our DFT code that needed more memory, 4 runs (188 atoms): 479 to 1,755 s each on 60 vCPUs (AMD EPYC)."]}